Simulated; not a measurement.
{"title": "Electromigration barriers: the Si adatom on NiSi2(110)", "crystal": {"formula": "NiSi2", "structure": "fluorite", "space group": "Fm-3m (225)", "note": "Which defect holds an excess of Si is unsure. ", "r²SCAN conventional cell's edges in Å, and its angles": [5.386, 5.386, 5.386, 90.0, 90.0, 90.0]}, "face": "An ideal cut, bare and relaxed, with no search for a reconstruction or segregation. It has Ni and Si outermost.", "method": "Plane-wave PAW DFT, in a periodic slab of 90 atoms, 7.6 Å thick, with its lowest layers held, about 15 Å of vacuum and a dipole correction, at the perfect crystal's lattice at 0 K, with no spin–orbit coupling or zero-point energy. The learned potential PET-MAD proposed the starting structures, and gives none of the values. Structures and vibrations are r²SCAN's, without spin, with 0.25 eV of Gaussian smearing and k-points about 0.20 Å⁻¹ apart. Energies are single points on an interpolated mesh that is twice as fine, extrapolated from 0.15 eV of smearing to none, each with a search for lower electronic and magnetic states at 0.29 Å⁻¹. PBEsol and RPBE take those structures, scaled to their own volumes of the crystal. The smooth cutoff's middle is 480 eV in r²SCAN and 360 eV in the others.", "lab_check": "This method missed its lab check. The main method differed from 11 measured barriers of a metal's own adatom, on faces of Al, Cu, Ir, Rh and W, by 22% on average (9 too high), and gave no value for 1 more. Our limit for passing is 20%. Vacancies, formation energies and compounds' faces are unchecked.", "our_tests": "In r²SCAN, on pure metals, larger slabs moved 47 defects' easiest barriers on average by 5% of their mean size (0.29 eV at most, and 8 by over 10%), their formation energies by 10% (0.22 eV, and 22), and 39 activation energies by 4% (0.28 eV, and 7). Denser k-points moved barriers and activation energies by under 1% on average, and δD's prefactor by up to twofold. Compounds' faces weren't tested so. A search can miss a lower form or route. ", "about": "As this defect travels it carries 1 Si atom with it. A migration barrier is the highest saddle of the lowest route found on which the defect advances without end, over the lowest form that has the same atoms, which needn't lie on that route. How much it carries depends on its number too, so the activation energy adds its formation energy, with atoms taken from or given to the bulk. That is an effective energy at 300 °C, with the chemical potentials that the bulk's single defects set at the exact composition. δD is its number per area in equilibrium, with its vibrations' entropy, times its diffusion coefficient and an atom's volume, on a terrace with no steps or thermal expansion. Neither δD nor the activation energy is given where it forms for under 0.15 eV in this slab, since a face with so cheap a defect wouldn't stay as it was cut. Rates are from classical harmonic transition-state theory, with the forms in equilibrium with each other, and are poor for barriers under about 0.15 eV. All methods use r²SCAN's vibrations of all the free atoms, in which any mode under 0.7 THz counts as that, but for a saddle's unstable one. Diffusion is that of a walk on the listed hops. A hop with no prefactor of its own takes that of r²SCAN's limiting one, and a form with no vibrations of its own takes the entropy of r²SCAN's lowest. The walk's count of parallel paths can be threefold off. The temperatures stand for a working chip, an accelerated test and the hottest step in making its wiring, at zero pressure. The current's force isn't calculated here. Lengths are in Å, volumes in Å³, charges in e and moments in μB. Bader charges are rough, and are left out where the program found their basins unstable.", "search": {"about": "The potential tried the extra atom's hops, alone and in exchange with a neighbour. The defect could have at most two further misplaced atoms or empty sites, within about 5 Å, and no deeper than 1.6 Å. It sought no saddle over 7 eV. r²SCAN screened the likely hops by single points, and refined the lowest routes by climbing-image elastic bands.", "on the potential": {"forms": 5, "elastic bands": 44}, "in r²SCAN": {"single points": 10, "relaxations": 3, "elastic bands": 2}}, "effective formation energy of its lowest form, eV": {"PBEsol": 0.03}, "supercell": [[11.4256, 0.0, 0.0], [0.0, 10.7722, 0.0], [0.0, 0.0, 23.0]], "top layers of the clean face, in r²SCAN": {"Si": {"mean Bader charge": 0.24}, "Ni": {"mean Bader charge": -0.65}}, "forms, with energies over each method's lowest": [{"form": 1, "energy, eV": {"r²SCAN": 0.0, "PBEsol": 0.0, "RPBE": 0.0}, "in r²SCAN": {"parts": [{"part": "Si adatom", "height over the top": 1.71, "straight beneath": "no atom", "neighbours": {"Si": "2 at 2.32", "Ni": "2 at 2.56"}, "Bader charge": 0.38}], "structure": {"elements, in order": "Si24Ni12Si37Ni18", "positions": [[1.9043, 1.3465, 6.5], [1.9043, 4.0396, 6.5], [0.0, 4.0396, 8.4043], [0.0, 1.3465, 8.4043], [1.9043, 6.7326, 6.5], [1.9043, 9.4257, 6.5], [0.0, 9.4257, 8.4043], [0.0, 6.7326, 8.4043], [5.7128, 1.3465, 6.5], [5.7128, 4.0396, 6.5], [3.8085, 4.0396, 8.4043], [3.8085, 1.3465, 8.4043], [5.7128, 6.7326, 6.5], [5.7128, 9.4257, 6.5], [3.8085, 9.4257, 8.4043], [3.8085, 6.7326, 8.4043], [9.5214, 1.3465, 6.5], [9.5214, 4.0396, 6.5], [7.6171, 4.0396, 8.4043], [7.6171, 1.3465, 8.4043], [9.5214, 6.7326, 6.5], [9.5214, 9.4257, 6.5], [7.6171, 9.4257, 8.4043], [7.6171, 6.7326, 8.4043], [0.0, 0.0, 6.5], [1.9043, 2.693, 8.4043], [0.0, 5.3861, 6.5], [1.9043, 8.0791, 8.4043], [3.8085, 0.0, 6.5], [5.7128, 2.693, 8.4043], [3.8085, 5.3861, 6.5], [5.7128, 8.0791, 8.4043], [7.6171, 0.0, 6.5], [9.5214, 2.693, 8.4043], [7.6171, 5.3861, 6.5], [9.5214, 8.0791, 8.4043], [1.9042, 1.3608, 10.3047], [1.9044, 4.0366, 10.3058], [-0.0152, 4.0606, 12.268], [-0.0108, 1.3536, 12.2584], [1.9042, 1.3654, 14.1768], [1.9049, 3.8099, 14.1703], [1.9043, 6.7354, 10.3057], [1.9042, 9.4113, 10.3047], [-0.0107, 9.4182, 12.2583], [-0.0151, 6.7112, 12.2679], [1.9053, 6.9619, 14.1703], [1.9044, 9.4065, 14.1765], [5.7125, 1.3522, 10.2997], [5.7144, 4.0349, 10.2957], [3.8238, 4.0607, 12.2682], [3.8192, 1.3536, 12.2583], [5.7178, 1.4311, 14.1474], [5.7123, 3.9566, 14.147], [5.7145, 6.737, 10.2957], [5.7125, 9.4198, 10.2998], [3.8192, 9.4182, 12.2584], [3.8239, 6.7113, 12.2683], [5.7125, 6.8149, 14.147], [5.7175, 9.3403, 14.1473], [9.5214, 1.3522, 10.2997], [9.5199, 4.0349, 10.2958], [7.6171, 4.0416, 12.2523], [7.6171, 1.3538, 12.2547], [9.5164, 1.4309, 14.1472], [9.5226, 3.9571, 14.147], [9.5199, 6.7369, 10.2958], [9.5215, 9.4198, 10.2999], [7.6172, 9.4177, 12.2545], [7.6171, 6.7298, 12.2524], [9.5226, 6.8144, 14.1472], [9.5165, 9.3404, 14.1474], [1.9044, 5.3857, 15.8703], [0.0073, -0.0001, 10.3204], [1.9043, 2.7055, 12.159], [-0.0172, -0.0002, 14.0586], [-0.0052, 5.386, 10.3045], [1.9043, 8.0665, 12.1588], [0.0287, 5.3859, 14.1286], [3.801, -0.0001, 10.3205], [5.7154, 2.701, 12.1328], [3.826, -0.0002, 14.0585], [3.8139, 5.3861, 10.3048], [5.7155, 8.0706, 12.1328], [3.7815, 5.3861, 14.1283], [7.617, -0.0002, 10.3108], [9.5187, 2.7011, 12.1329], [7.617, -0.0006, 14.0585], [7.6171, 5.3859, 10.3072], [9.5188, 8.0705, 12.1329], [7.6173, 5.3856, 14.0644]]}}}, {"form": 2, "energy, eV": {"r²SCAN": 0.69, "PBEsol": 0.71, "RPBE": 0.65}, "in r²SCAN": {"parts": [{"part": "Si adatom", "height over the top": 1.83, "straight beneath": "Ni, 3.8 down", "neighbours": {"Si": "2 at 2.35"}}]}}, {"form": 3, "energy, eV": {"r²SCAN": 0.73, "PBEsol": 0.59, "RPBE": 0.68}, "in r²SCAN": {"parts": [{"part": "Si adatom", "height over the top": 1.67, "straight beneath": "Si, 3.6 down", "neighbours": {"Ni": "1 at 2.29", "Si": "2 at 2.50"}}]}}], "hops, with energies likewise": [{"hop": 1, "from form": 2, "to form": 3, "moves": ["Si goes 2.34 Å"], "saddle, eV": {"r²SCAN": 0.81, "PBEsol": 0.66, "RPBE": 0.7}, "r²SCAN Vineyard prefactor from form 1, THz": 12.0}, {"hop": 2, "from form": 1, "to form": 3, "moves": ["Si goes 2.35 Å"], "saddle, eV": {"r²SCAN": 0.86, "PBEsol": 0.78, "RPBE": 0.82}, "r²SCAN Vineyard prefactor from form 1, THz": 8.3}], "directions": {"along [-110]": {"the hops in one period of r²SCAN's route, each in some orientation and sense": [1, 1], "limiting hop": {"r²SCAN": 1, "PBEsol": 1, "RPBE": 1}, "migration barrier, eV": {"r²SCAN": 0.81, "PBEsol": 0.66, "RPBE": 0.7, "spread": "0.15 eV, or 21% of their mean size"}, "form 1 isn't on this route, whose barrier from its own lowest form is, in eV": {"PBEsol": 0.07, "RPBE": 0.05}, "rates": {"r²SCAN unstable mode, i THz": 1.6, "r²SCAN Vineyard prefactor from form 1, in the fixed cell, THz": 12.0, "log10 of the passages over one such saddle each way, per second, over the number of defects in the lowest form": {"100 °C": {"r²SCAN": 2.2, "PBEsol": 4.2, "RPBE": 3.6, "spread": 2.0}, "300 °C": {"r²SCAN": 6.0, "PBEsol": 7.3, "RPBE": 6.9, "spread": 1.3}, "400 °C": {"r²SCAN": 7.0, "PBEsol": 8.2, "RPBE": 7.8, "spread": 1.2}}}, "log10 of the defect's own diffusion coefficient at 300 °C, in cm²/s": {"r²SCAN": -8.8, "PBEsol": -7.5, "RPBE": -7.9}, "limiting saddle, in r²SCAN": {"moving atoms": [{"element": "Si", "off the straight line": 0.41, "neighbours": {"Si": "1 at 2.34, 1 at 2.53, 1 at 3.11", "Ni": "1 at 2.92"}, "Bader charge": 0.24}], "structure": {"elements, in order": "Si24Ni12Si37Ni18", "positions": [[1.9043, 1.3465, 6.5], [1.9043, 4.0396, 6.5], [0.0, 4.0396, 8.4043], [0.0, 1.3465, 8.4043], [1.9043, 6.7326, 6.5], [1.9043, 9.4257, 6.5], [0.0, 9.4257, 8.4043], [0.0, 6.7326, 8.4043], [5.7128, 1.3465, 6.5], [5.7128, 4.0396, 6.5], [3.8085, 4.0396, 8.4043], [3.8085, 1.3465, 8.4043], [5.7128, 6.7326, 6.5], [5.7128, 9.4257, 6.5], [3.8085, 9.4257, 8.4043], [3.8085, 6.7326, 8.4043], [9.5214, 1.3465, 6.5], [9.5214, 4.0396, 6.5], [7.6171, 4.0396, 8.4043], [7.6171, 1.3465, 8.4043], [9.5214, 6.7326, 6.5], [9.5214, 9.4257, 6.5], [7.6171, 9.4257, 8.4043], [7.6171, 6.7326, 8.4043], [0.0, 0.0, 6.5], [1.9043, 2.693, 8.4043], [0.0, 5.3861, 6.5], [1.9043, 8.0791, 8.4043], [3.8085, 0.0, 6.5], [5.7128, 2.693, 8.4043], [3.8085, 5.3861, 6.5], [5.7128, 8.0791, 8.4043], [7.6171, 0.0, 6.5], [9.5214, 2.693, 8.4043], [7.6171, 5.3861, 6.5], [9.5214, 8.0791, 8.4043], [1.9058, 1.371, 10.3268], [1.9019, 4.023, 10.3153], [-0.0176, 4.0458, 12.2391], [-0.0059, 1.3383, 12.2772], [1.7766, 1.375, 14.1863], [2.0025, 4.164, 14.1008], [1.9003, 6.7379, 10.3033], [1.902, 9.4146, 10.3082], [-0.0203, 9.3909, 12.2329], [-0.0078, 6.717, 12.2638], [1.9113, 6.799, 14.167], [1.8542, 9.3513, 14.1661], [5.7137, 1.3451, 10.2934], [5.7131, 4.0289, 10.2948], [3.857, 4.043, 12.2521], [3.8117, 1.358, 12.2746], [5.6745, 1.4182, 14.1501], [5.7353, 3.9583, 14.1325], [5.7113, 6.7396, 10.2985], [5.7155, 9.4297, 10.2933], [3.797, 9.4249, 12.266], [3.8277, 6.7647, 12.2308], [5.7551, 6.8438, 14.1385], [5.6856, 9.3531, 14.1372], [9.524, 1.3534, 10.3005], [9.52, 4.0303, 10.3051], [7.6128, 4.033, 12.2538], [7.6118, 1.3342, 12.2522], [9.4654, 1.3841, 14.1302], [9.5606, 3.9059, 14.1994], [9.5152, 6.7296, 10.2915], [9.5235, 9.4144, 10.3038], [7.6199, 9.4231, 12.2467], [7.6136, 6.715, 12.2613], [9.5124, 6.8, 14.1578], [9.4644, 9.2977, 14.1592], [0.7097, 3.0773, 15.7276], [0.0059, 0.0072, 10.3193], [1.9194, 2.7174, 12.2098], [-0.0871, -0.0876, 14.0385], [-0.0018, 5.3829, 10.3033], [1.8987, 8.0685, 12.1566], [-0.0155, 5.3692, 14.0743], [3.8027, 0.003, 10.3215], [5.7214, 2.6777, 12.1295], [3.7473, 0.0006, 14.0756], [3.8043, 5.3826, 10.3136], [5.7246, 8.0955, 12.124], [3.8882, 5.4482, 14.0341], [7.625, 0.0004, 10.3021], [9.5228, 2.6891, 12.1475], [7.5678, -0.0178, 14.0614], [7.6084, 5.3809, 10.3068], [9.5079, 8.0534, 12.131], [7.6457, 5.364, 14.0777]]}}}, "across [-110]": {"the hops in one period of r²SCAN's route, each in some orientation and sense": [2, 1, 1, 2], "limiting hop": {"r²SCAN": 2, "PBEsol": 2, "RPBE": 2}, "migration barrier, eV": {"r²SCAN": 0.86, "PBEsol": 0.78, "RPBE": 0.82, "spread": "0.08 eV, or 10% of their mean size"}, "rates": {"r²SCAN unstable mode, i THz": 3.5, "r²SCAN Vineyard prefactor from form 1, in the fixed cell, THz": 8.3, "log10 of the passages over one such saddle each way, per second, over the number of defects in the lowest form": {"100 °C": {"r²SCAN": 1.3, "PBEsol": 2.4, "RPBE": 1.9, "spread": 1.1}, "300 °C": {"r²SCAN": 5.4, "PBEsol": 6.1, "RPBE": 5.7, "spread": 0.7}, "400 °C": {"r²SCAN": 6.5, "PBEsol": 7.1, "RPBE": 6.8, "spread": 0.6}}}, "log10 of the defect's own diffusion coefficient at 300 °C, in cm²/s": {"r²SCAN": -9.3, "PBEsol": -8.5, "RPBE": -8.8}, "limiting saddle, in r²SCAN": {"moving atoms": [{"element": "Si", "off the straight line": 0.21, "neighbours": {"Ni": "1 at 2.19", "Si": "1 at 2.40, 1 at 3.05, 1 at 3.17"}, "Bader charge": 0.42}], "structure": {"elements, in order": "Si24Ni12Si37Ni18", "positions": [[1.9043, 1.3465, 6.5], [1.9043, 4.0396, 6.5], [0.0, 4.0396, 8.4043], [0.0, 1.3465, 8.4043], [1.9043, 6.7326, 6.5], [1.9043, 9.4257, 6.5], [0.0, 9.4257, 8.4043], [0.0, 6.7326, 8.4043], [5.7128, 1.3465, 6.5], [5.7128, 4.0396, 6.5], [3.8085, 4.0396, 8.4043], [3.8085, 1.3465, 8.4043], [5.7128, 6.7326, 6.5], [5.7128, 9.4257, 6.5], [3.8085, 9.4257, 8.4043], [3.8085, 6.7326, 8.4043], [9.5214, 1.3465, 6.5], [9.5214, 4.0396, 6.5], [7.6171, 4.0396, 8.4043], [7.6171, 1.3465, 8.4043], [9.5214, 6.7326, 6.5], [9.5214, 9.4257, 6.5], [7.6171, 9.4257, 8.4043], [7.6171, 6.7326, 8.4043], [0.0, 0.0, 6.5], [1.9043, 2.693, 8.4043], [0.0, 5.3861, 6.5], [1.9043, 8.0791, 8.4043], [3.8085, 0.0, 6.5], [5.7128, 2.693, 8.4043], [3.8085, 5.3861, 6.5], [5.7128, 8.0791, 8.4043], [7.6171, 0.0, 6.5], [9.5214, 2.693, 8.4043], [7.6171, 5.3861, 6.5], [9.5214, 8.0791, 8.4043], [1.8977, 1.3723, 10.3241], [1.9007, 4.0278, 10.3161], [-0.0126, 4.0814, 12.2288], [-0.0013, 1.35, 12.2836], [1.9087, 1.3584, 14.1521], [1.999, 3.9366, 14.2251], [1.9059, 6.7343, 10.3043], [1.8983, 9.4101, 10.3124], [-0.0074, 9.4128, 12.266], [-0.0203, 6.7321, 12.2072], [1.9172, 6.7852, 14.2158], [1.904, 9.3256, 14.1692], [5.7081, 1.3461, 10.2942], [5.7181, 4.0286, 10.2945], [3.8434, 4.0422, 12.2489], [3.8099, 1.3444, 12.2676], [5.7145, 1.4221, 14.1414], [5.7193, 3.9533, 14.1229], [5.7141, 6.7374, 10.2953], [5.7106, 9.4286, 10.2949], [3.8032, 9.4082, 12.2627], [3.8201, 6.7311, 12.2489], [5.7208, 6.8239, 14.1302], [5.7222, 9.3337, 14.1447], [9.5254, 1.3666, 10.3188], [9.526, 4.0298, 10.3106], [7.6122, 4.0391, 12.2532], [7.6303, 1.3511, 12.2658], [9.5205, 1.4243, 14.1729], [9.5059, 3.9639, 14.2359], [9.5194, 6.7374, 10.2949], [9.5187, 9.4279, 10.2957], [7.6102, 9.4318, 12.253], [7.6044, 6.7275, 12.2485], [9.4779, 6.8216, 14.1396], [9.5096, 9.332, 14.1487], [0.5006, 4.5707, 15.9826], [0.0032, 0.005, 10.3273], [1.9004, 2.7223, 12.2015], [-0.0104, -0.0263, 14.0762], [-0.0006, 5.3845, 10.2705], [1.8984, 8.0519, 12.164], [-0.0591, 5.4356, 14.0476], [3.7919, 0.0018, 10.3226], [5.72, 2.6792, 12.1263], [3.8218, -0.0226, 14.0644], [3.8118, 5.3807, 10.3084], [5.7141, 8.0838, 12.1222], [3.8263, 5.392, 14.0648], [7.6202, 0.0105, 10.3106], [9.5329, 2.713, 12.1784], [7.6171, -0.0017, 14.071], [7.6169, 5.3808, 10.3057], [9.5001, 8.0821, 12.1266], [7.6126, 5.3797, 14.0709]]}}}}, "for reference, copper's adatom on (111), calculated alike": {"migration barrier, eV": {"r²SCAN": 0.05, "PBEsol": 0.05, "RPBE": 0.05}, "activation energy, with its formation, eV": {"r²SCAN": 0.94, "PBEsol": 0.99, "RPBE": 0.75}}, "doubts": ["In r²SCAN the Ni vacancy on (110) forms for under 0.15 eV, so in equilibrium this face wouldn't stay as it was cut.", "Some of these results are doubtful; see the notes after them."], "notes_on_the_results": {"doubts": ["In r²SCAN the Si adatom on (110) forms for under 0.15 eV, so in equilibrium this face wouldn't stay as it was cut."]}, "run_times": ["r²SCAN relaxation of the crystal, and its stresses in each functional, in the DFT code (3 atoms): 18 s on 16 vCPUs (AMD EPYC).", "r²SCAN relaxation of the clean face in the DFT code (15 atoms): 10 s on 16 vCPUs (AMD EPYC).", "r²SCAN relaxation (90 atoms): 57 s on 16 vCPUs (Intel Xeon 6975P-C).", "r²SCAN single point, with a search for lower electronic states, in the DFT code (90 atoms): 27 s on one H100.", "PBEsol single point, with a search for lower electronic states, in the DFT code (90 atoms): 13 s on one H100.", "RPBE single point, with a search for lower electronic states, in the DFT code (90 atoms): 30 s on one H100.", "r²SCAN vibrations in the DFT code (90 atoms): 44 s on one H100.", "search for forms and paths on a learned potential, 2 runs (91 atoms): 479 to 517 s each on 16 vCPUs (AMD EPYC).", "r²SCAN single points on proposed structures in the DFT code, 3 runs (91 atoms): 8 to 17 s each on one H100.", "r²SCAN relaxation, 3 runs (91 atoms): 10 to 16 s each on one H100.", "r²SCAN climbing-image elastic band in the DFT code, 2 runs (91 atoms): 575 to 844 s each on 16 vCPUs (AMD EPYC, Intel Xeon).", "r²SCAN single point, with a search for lower electronic states, in the DFT code, 5 runs (91 atoms): 297 to 608 s each on 16 vCPUs (AMD EPYC, Intel Xeon, Intel Xeon 6975P-C).", "PBEsol single point, with a search for lower electronic states, in the DFT code, 5 runs (91 atoms): 119 to 151 s each on 16 vCPUs (AMD EPYC, AMD EPYC 9R45).", "RPBE single point, with a search for lower electronic states, in the DFT code, 5 runs (91 atoms): 185 to 303 s each on 16 vCPUs (AMD EPYC 9755, Intel Xeon).", "r²SCAN vibrations, for some of the atoms, in the DFT code, 6 runs (91 atoms): 100 to 167 s each on one H100.", "r²SCAN vibrations, for some of the atoms, in the DFT code, 4 runs (91 atoms): 3,735 to 13,504 s each on 16 vCPUs (AMD EPYC, Intel Xeon)."]}